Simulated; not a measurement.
{"formula": "La2ZnGe2", "space_group": "C2/m", "property": "orbital make-up of the electronic states", "method": {"name": "r²SCAN, with Löwdin's projections of the states", "program": "our DFT code", "known_error": "In our tests on 61 crystals, our DFT code and VASP agreed within 0.05 eV on a centre and 1 point on a share nine times in ten, but another choice of orbitals often changes a share by 10 to 60% of itself, and typically moves a centre by 0.1 eV, or by 0.3 for an early metal's d and 0.7 for a metal's p."}, "notes": ["Our DFT code projects the states on free atoms' orbitals, made orthogonal by Löwdin's method, and our own script averages over energy, so counts and shares are approximate.", "A shell's centre is the mean energy of the middle 80% of its filled states, over all its element's atoms, and its marks are the means around their 10% and 90% points. Its count includes its share of the bonds, so a formally empty shell has one too.", "In our tests against measurement (in arXiv:1505.05245 and arXiv:2007.11150), r²SCAN put the d states of Zn and Cd 1.6 to 3.2 eV too high.", "Energies are from the Fermi level, and states are counted down to −12 eV, or −17 for La 5d, Zn 3d, Ge 4s and Ge 4p. A shell may have gaps between its marks, so its centre is a mean and needn't be a level. Weight in a distant band can pull a mark far out, and the centre too.", "Densities of states are of both spins, and are converged to about 5%, except beside narrow peaks and in dips. Those at the Fermi level are averaged over about 0.1 eV, so beside a steep edge they take in its tail.", "The rest of the states lies in shells that aren't named, such as most elements' outer s, or in no orbital, as between the atoms. Most metals' empty p shells aren't projected on, so their neighbours' counts and shares take in part of that weight.", "The d shell of La is wide enough to take in part of the neighbours' states, so its weight in the filled states and at the Fermi level can be too high.", "The f shell of La is empty in the free atom, so its count is mixed in from other states, and its weight in the filled states and at the Fermi level depends much on the projection."], "caution": "The crystal's structure or ground state is in some doubt; see the notes after the results.", "structure": {"cell": {"a": 11.382, "b": 4.298, "c": 10.927, "beta": 111.41}, "sites": [["La", "4i", 0.0888, 0, 0.4123], ["La", "4i", 0.3033, 0, 0.8538], ["Zn", "4i", 0.4255, 0, 0.1842], ["Ge", "4i", 0.0445, 0, 0.9117], ["Ge", "4i", 0.3419, 0, 0.3607]], "relaxed_in": "r²SCAN", "starting_structure": "a calculated one from the Alexandria database"}, "values": {"filled_shells": {"La 5d": {"electrons_per_atom": 2.2, "centre_eV": -2.01, "lower_mark_eV": -7.0, "upper_mark_eV": -0.3}, "La 4f": {"electrons_per_atom": 0.1, "centre_eV": -1.47, "lower_mark_eV": -5.1, "upper_mark_eV": -0.3}, "Zn 3d": {"electrons_per_atom": 9.9, "centre_eV": -7.63, "lower_mark_eV": -8.1, "upper_mark_eV": -7.3}, "Ge 4s": {"electrons_per_atom": 1.4, "centre_eV": -8.44, "lower_mark_eV": -10.3, "upper_mark_eV": -5.3}, "Ge 4p": {"electrons_per_atom": 3.1, "centre_eV": -2.21, "lower_mark_eV": -5.2, "upper_mark_eV": -0.9}}, "states_at_the_fermi_level_per_eV_per_atom": 0.44, "mean_states_per_eV_per_atom_in_ranges_from_the_fermi_level": {"−1.5 to 0 eV": 0.61, "−0.3 to 0 eV": 0.39, "0 to 0.3 eV": 0.47, "0 to 1.5 eV": 0.59}, "shares_at_the_fermi_level_percent": {"La 5d": 69, "Ge 4p": 12, "La 4f": 5, "Ge 4s": 1, "the rest": 13}, "states_at_the_fermi_level_per_eV_per_atom_of_its_element": {"La 5d": 0.76, "La 4f": 0.061, "Zn 3d": 0.009, "Ge 4s": 0.009, "Ge 4p": 0.13}}, "ground_state": {"method": "r²SCAN", "program": "our DFT code", "energy_above_hull_meV_per_atom": 31, "magnetic_order": "ferromagnetic", "kind_of_order_is_decided_in_this_method": false}, "notes_on_the_results": {"notes": ["Within 1.5 eV of the Fermi level the density of states, per eV and atom and averaged over about 0.1 eV, is highest (1.07) at the upper end of that range. Within 1.5 eV of the Fermi level it is lowest (0.33) at −0.30 eV.", "The remaining notes are on the crystal's structure and ground state.", "The magnetic order is undecided, since a rougher run with opposed spins, which are slight within the atomic spheres, ended near or below parallel spins and wasn't followed up. DFT often gives a metal weak moments that the real one lacks, so this one's may not be real."]}, "run_times": {"this_property": ["Our DFT code, r²SCAN single point with density of states (10 atoms, 9×9×9 k-mesh, 17×17×17 k-mesh for the density of states, spin-polarised): 6.7 min on 16 vCPUs (AMD EPYC)."]}}